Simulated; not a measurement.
{"formula": "Ag2AsOF5", "space_group": "Imm2", "property": "large polarons", "method": {"name": "r²SCAN, by Fröhlich's model and Feynman's solution of it, from the band masses, the Born charges and the vibrations at Γ", "program": "dft", "known_error": "In our tests on six simple semiconductors and halides, the electrons' coupling lay within 20% of the value that follows from measurements in five (listed by Devreese, arXiv:cond-mat/0004497) and was half of it in CuCl (whose measured phonon we took from memory), and holes, edges of d or f bands and compounds of Pb, Bi or Po weren't tested."}, "notes": ["Spin–orbit coupling is left out. Where an edge is made of the levels of As, other than s levels, it can change that carrier's mass severalfold, and the other values change with the mass.", "Masses are in electron masses, at the polar phonons' energy from each band edge, and α is the Fröhlich coupling. The model leaves out short-range forces, which can trap a carrier whatever its α.", "Here k is in the reciprocal vectors of the cell that is given.", "The remaining notes are on the crystal's structure and ground state.", "r²SCAN puts Cu's and Ag's filled d levels too high, so such a compound's gap is typically 1 to 2 eV too narrow, and can close."], "caution": "Some of these results are doubtful; see the notes after them.", "structure": {"cell": {"a": 6.196, "b": 7.875, "c": 6.275}, "sites": [["Ag", "4d", 0, 0.2426, 0], ["As", "2a", 0, 0, 0.4384], ["O", "2a", 0, 0, 0.1694], ["F", "2a", 0, 0, 0.7221], ["F", "4c", 0.2908, 0, 0.4627], ["F", "4d", 0, 0.224, 0.4628]], "relaxed_in": "r²SCAN", "starting_structure": "a calculated one, made by putting other elements into a structure from the Materials Project or the Crystallography Open Database and relaxing it with the learned potential PET-OMat"}, "values": {"electron_frohlich_coupling": null, "electron_polaron_binding_meV": null, "electron_polaron_mass_m_e": null, "hole_frohlich_coupling": null, "hole_polaron_binding_meV": null, "hole_polaron_mass_m_e": null, "mean_longitudinal_polar_phonon_meV": null}, "ground_state": {"method": "r²SCAN", "program": "dft", "energy_above_hull_meV_per_atom": 66, "magnetic_order": "none"}, "notes_on_the_results": {"notes": ["A vibration at Γ is imaginary, at 53i cm⁻¹, so the crystal would distort. That vibration's kinetic energy is 80% F and 20% O.", "ε∞ is 2.37. What follows is for the undistorted crystal, and leaves out any vibration that stays imaginary with the long wave's own field. By the others, 1/ε∞ − 1/ε₀, as a mean over directions, is 0.304. The longitudinal polar modes that screen most lie between 8 and 79 meV. One mean stands for them only roughly. Of all this, only ε∞ counts as a value.", "Electrons, at Γ: the conductivity mass is 0.54, and α uses ⟨√m⟩² = 0.54. Summed over the polar modes, α is 6.08, and with a mean phonon of 22 meV the length √(ħ/2mω) is 17.8 Å. The polaron is bound by 153 meV, and its mass is 3.8. The polaron's binding and mass are unsure, since so strongly coupled a carrier may well trap itself and hop, which a large polaron's model doesn't describe. None of these numbers for the electrons counts as a value, since the crystal would distort.", "Holes, at Γ: the conductivity mass is 12, and α uses ⟨√m⟩² = 29. Summed over the polar modes, α is 47.61, and with a mean phonon of 22 meV the length √(ħ/2mω) is 2.4 Å. The polaron is bound by 5380 meV, and its mass is 7500000. With the band's anisotropy, the coupling is taken to add to the polaron's mass as α = 74.81 would in a round band. By direction and band, the masses run from about 4.7 to 390 or more, so one mass stands for them only roughly. The polaron's binding and mass are unsure, since so strongly coupled a carrier may well trap itself and hop, which a large polaron's model doesn't describe. None of these numbers for the holes counts as a value, since the crystal would distort, and since in r²SCAN another valley at a point near k = (0.27, 0.27, 0), or a flat stretch of the band, lies within 0.05 eV of their edge, and the model leaves that out."]}, "run_times": {"this_property": ["r²SCAN DFPT Γ-point phonons, permittivity and Born charges with their ground state (9 atoms, 108 k-points, further k-points of its own for the field's response): 21 s on 16 vCPUs (AMD EPYC).", "r²SCAN single point with band energies, 3 runs (9 atoms, 4×4×4 k-mesh): from 7 s (bands at 15 k-points) to 32 s (bands at 56 k-points) on 4 vCPUs (Intel Xeon), summing to 56 s.", "Together these used 9.3 vCPU-minutes."]}}